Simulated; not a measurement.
{"formula": "La(CO3)F", "space_group": "P-62m", "property": "lattice thermal conductivity", "of": {"temperature_K": 300}, "method": {"name": "harmonic phonons by finite displacements in r²SCAN", "program": "Our DFT code for the forces and phonopy 4.13 for the interpolation, with our own scripts for the force constants and sums", "known_error": "In our tests of r²SCAN, 11 of 136 crystals with a measured structure had an imaginary mode, and in 7 crystals whose lowest mode was at 20i to 73i cm⁻¹, VASP's lay within 9 cm⁻¹ of it."}, "notes": ["The remaining notes are on the crystal's structure and ground state.", "The gap in r²SCAN is typically 20 to 30% too narrow, by our tests."], "caution": "Some of these results are doubtful; see the notes after them.", "values": {"conductivity_W_per_m_K": null}, "structure": {"cell": {"a": 7.254, "c": 4.922}, "sites": [["La", "3f", 0.3271, 0, 0], ["C", "3g", 0.6015, 0, 0.5], ["O", "3g", 0.4231, 0, 0.5], ["O", "6i", 0.6853, 0, 0.2715], ["F", "1a", 0, 0, 0], ["F", "2c", "1/3", "2/3", 0]], "relaxed_in": "r²SCAN", "starting_structure": "a calculated one from the Materials Project"}, "ground_state": {"method": "r²SCAN", "program": "our DFT code", "energy_above_hull_meV_per_atom": 0, "magnetic_order": "none"}, "notes_on_the_results": {"notes": ["No conductivity was calculated, since the Boltzmann equation needs every phonon to be real.", "There are imaginary modes at 2 of the 6 wavevectors that were calculated. The lowest calculated mode is 38i cm⁻¹ at A. It has 52% of its kinetic energy on O, 37% on F and 11% on C. F moves furthest. So the crystal would distort at 0 K, unless zero-point motion prevents it. Heat can make such a structure stable, which harmonic phonons can't show."]}, "run_times": {"this_property": ["Our DFT code, r²SCAN single point (18 atoms, 96 k-points): 15 s on 4 vCPUs (AMD EPYC).", "Our DFT code, r²SCAN single point, 76 runs: from 10 s (18 atoms, 96 k-points) to 63 s (72 atoms, 24 k-points) on 16 vCPUs (AMD EPYC), summing to 36 min.", "Our DFT code, r²SCAN DFPT permittivity and Born charges with their ground state (18 atoms, 80 k-points, further k-points of its own for the field's response): 12 s on 16 vCPUs (AMD EPYC).", "phonopy, phonon spectrum and thermal properties from given force constants (18 atoms): 5 s on 4 vCPUs (AMD EPYC).", "phonopy, phonon density of states from given force constants (18 atoms): 3 s on 4 vCPUs (AMD EPYC).", "Together these used 9.6 vCPU-hours."]}}